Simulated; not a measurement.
{"subject": "Segregation of H to the coincidence interface of Mo(110) with Al-terminated α-Al2O3(0001)", "series": ["Guests at the coincidence interface of Mo(110) with Al-terminated α-Al2O3(0001), in which the guest changes", "H at the interfaces of Mo (bcc), in which the other material or the faces that meet changes"], "method": "Plane-wave PAW r²SCAN, at a cutoff of 540 eV, with no spin–orbit coupling, zero-point energy or entropy. The periodic cell has 150 sites and one guest for every 0.77 nm² of the interface, 8.2 Å from its images. Its size is fixed, and its second interface, whose atoms are held, is 13.8 Å away across the Mo. The learned potential PET-MAD proposed forms at the interface from 86 starts. r²SCAN relaxed 8 of those forms, mostly the likeliest to be lowest. The perfect crystal, in a cell of 128 sites, was searched likewise. The starts had the guest both on sites and in holes, and an atom that it replaces goes to the perfect crystal. A guest beside a vacancy wasn't tried, and a large one may lie lower there. Nor was it tried on the sites of the Al2O3 or inside that, where it may lie lower. Relaxations ran to 0.015 eV/Å, looser than the program's default, on 5 k-points with a Gaussian smearing of 0.25 eV. Each energy is a single point on 31 k-points, at a smearing of 0.15 eV, with a search for lower electronic states, extrapolated to no smearing. In those the program solves a few k-points and interpolates to the rest, which isn't its default, and the search's trials take a coarser mesh. The other cells' meshes are about as dense. The other methods are such single points on r²SCAN's lowest structures, scaled to their own volume of Mo: PBEsol (510 eV, lengths × 0.9932) and RPBE (510 eV, lengths × 1.008). Neighbours are an element's atoms up to 1.25 times as far as its nearest. A segregation energy is a form's energy less that of the guest's lowest form in the perfect crystal, so a negative one means that the interface binds it. Whether the guest would dissolve or precipitate isn't tested.", "known_errors": "In our tests on 6 cases at interfaces, twice the area moved the lowest segregation energy by 0.04 eV on average (8% of the mean size, and at most 0.11 eV), and the change in the work of separation by 0.07 eV on average (8% of the mean size, and at most 0.18 eV). Harder searches on other potentials found a form over 0.05 eV lower, in the bulk or at the interface, in none of 20 random cases, and on the faces in 4 of 20. None of those tests had a compound wire or SiO2. ", "lab_check": "Too few measurements could be compared to pass or fail our segregation energies at interfaces. Against the only one, a loosely measured enthalpy at Al's interface with Al₂O₃, r²SCAN bound the guest too weakly, by 57% of the measured size.", "clean_interface": {"method": "r²SCAN", "surface_cells_of_wire_and_partner": [11, 4], "angle_between_their_shortest_lattice_vectors_deg": 7.1, "wire_strain_percent": 0, "partner_principal_strains_percent": [2.4, -3.9], "wire_thickness_A": 13.8, "partner_thickness_A": 10.2, "wire_atoms_in_a_full_layer": 11, "wire_atoms_added_at_the_interface": 4, "wires_outer_layers": [{"atoms": 4, "spacing_from_the_partners_first_layer_A": 0.72}, {"atoms": 11, "spacing_from_the_partners_first_layer_A": 2.68}], "pairs_across_the_interface": {"Mo-Al": {"shortest_A": 2.71, "within_3.3_A": {"pairs_per_nm2": 31.1, "mean_A": 3.03}}, "Mo-O": {"shortest_A": 1.98, "within_2.64_A": {"pairs_per_nm2": 14.2, "mean_A": 2.2}}}, "work_of_separation_J_m2": 2.13, "parted_face": "The faces keep the interface's own arrangement or number of atoms, so they aren't both perfect.", "work_of_adhesion_against_a_perfect_face_J_m2": 1.45, "work_of_parting_one_layer_within_the_wire_J_m2": 5.92, "found_by": "learned potentials' searches over translations and the number of the wire's atoms, with the lowest forms relaxed in r²SCAN. The orientation and termination were chosen, and the interface was kept sharp.", "works_between_the_materials": "They're of this form in a slab with the oxide's far face bare, since a second interface raises them."}, "in_the_perfect_crystal": [{"form": "interstitial", "r²SCAN": {"nearest_site_of_the_clean_cell_A": 1.76, "guest_to_neighbours_A": {"Mo": [1.83, 1.83, 1.83, 1.83]}, "guest_Voronoi_volume_A3": 8.8, "largest_move_of_the_host_A": 0.07, "guest_Bader_charge_e": -0.56}}], "at_the_interface": [{"form": "interstitial, 0.2 Å from the plane", "such_places_per_nm2": 1.3, "r²SCAN": {"nearest_site_of_the_clean_cell_A": 1.86, "guest_to_neighbours_A": {"Mo": [1.9, 1.93, 1.96], "Al": [2.44], "O": [2.61, 2.74, 3.04]}, "guest_Voronoi_volume_A3": 12.0, "largest_move_of_the_host_A": 0.07, "guest_Bader_charge_e": -0.48, "segregation_energy_eV": -1.23}}, {"form": "interstitial, 0.3 Å from the plane", "such_places_per_nm2": 1.3, "r²SCAN": {"nearest_site_of_the_clean_cell_A": 1.77, "guest_to_neighbours_A": {"Mo": [1.91, 1.91, 1.95], "O": [2.57, 2.81, 2.83]}, "guest_Voronoi_volume_A3": 11.9, "largest_move_of_the_host_A": 0.15, "guest_Bader_charge_e": -0.46, "segregation_energy_eV": -1.19}}, {"form": "interstitial, 0.4 Å from the plane", "such_places_per_nm2": 1.3, "r²SCAN": {"nearest_site_of_the_clean_cell_A": 1.87, "guest_to_neighbours_A": {"Mo": [1.85, 2.06, 2.18], "Al": [1.95]}, "guest_Voronoi_volume_A3": 12.6, "largest_move_of_the_host_A": 0.09, "guest_Bader_charge_e": -0.7, "segregation_energy_eV": -1.18}}, {"form": "interstitial, 0.5 Å from the plane", "such_places_per_nm2": 1.3, "r²SCAN": {"nearest_site_of_the_clean_cell_A": 1.91, "guest_to_neighbours_A": {"Mo": [1.93, 1.97, 1.99]}, "guest_Voronoi_volume_A3": 12.8, "largest_move_of_the_host_A": 0.05, "guest_Bader_charge_e": -0.43, "segregation_energy_eV": -1.15}}, {"form": "interstitial, 0.6 Å from the plane", "such_places_per_nm2": 1.3, "r²SCAN": {"nearest_site_of_the_clean_cell_A": 1.87, "guest_to_neighbours_A": {"Mo": [1.89, 1.98, 2.01], "Al": [2.35]}, "guest_Voronoi_volume_A3": 13.0, "largest_move_of_the_host_A": 0.04, "guest_Bader_charge_e": -0.53, "segregation_energy_eV": -1.13}}, {"form": "interstitial, 0.6 Å from the plane", "such_places_per_nm2": 1.3, "r²SCAN": {"nearest_site_of_the_clean_cell_A": 1.87, "guest_to_neighbours_A": {"Mo": [1.88, 1.99, 2.0], "Al": [2.52, 2.95, 3.12]}, "guest_Voronoi_volume_A3": 12.0, "largest_move_of_the_host_A": 0.03, "guest_Bader_charge_e": -0.5, "segregation_energy_eV": -1.11}}], "lowest_form": {"segregation_energy_eV": {"r²SCAN": -1.23, "PBEsol": -1.21, "RPBE": -1.14}, "agreement": "The methods agree on the sign. In r²SCAN, PBEsol and RPBE the interface binds the guest. They span 0.09 eV, or 7% of the largest."}, "cohesion": {"method": "The cell is parted between its two materials by 13 Å of vacuum, with a dipole correction, and relaxed. The change in the work of separation is the guest's energy on the faces less that in its lowest form at the interface (Rice and Wang's measure), so a positive one strengthens it and a negative one embrittles it. This is ideal brittle parting, with no plasticity, and it matters only as far as the guest gathers there. r²SCAN relaxed 5 of the potential's forms on the faces. Places that would also send a loosely bound Mo atom of the face to the perfect crystal aren't counted. The two materials stay joined at the cell's second interface.", "lab_check": "This sort missed its lab check, of the sign of a guest's effect on adhesion. With the guest in the lowest form that counted on either face, r²SCAN (in some cases r²SCAN+rVV10) had the right sign in 12 of 13 cases where it lowers a measured adhesion, and in 6 of 11 where it raises one (3 of 11 before we found values on oxides' faces unsound, and stopped counting them). With the guest kept on the wire's face those were 9 of 13 and 9 of 11. Most of the measurements are loose, and a bare face can be far more reactive than a real one.", "with_the_guest_on_the_face_of_the_wire": {"form": "added, 1.4 Å beyond the outermost plane of the face of Mo, which is only of adatoms", "r²SCAN": {"guest_to_neighbours_A": {"Mo": [1.91, 1.91]}, "largest_move_of_the_host_A": 0.11, "guest_Bader_charge_e": -0.52, "change_in_work_function_eV": 0.3, "segregation_energy_eV": -1.45}}, "with_the_guest_on_the_face_of_the_other_material": "No value is given. In this cell a guest there can trade electrons with the wire, through the second interface, which it couldn't once they were parted. "}, "structure": {"about": "The lowest form at the interface, relaxed in r²SCAN, in Å, from the guest outwards. The interface is normal to z.", "cell": [[6.367, 5.145, 0.0], [-5.457, 7.718, 0.0], [0.177, 0.092, 24.071]], "atoms": "H 0.00 0.00 0.00; Mo -1.70 -0.57 0.62; Mo 0.24 -1.35 -1.36; Mo -0.70 1.23 -1.36; Al 0.71 -1.80 1.49; O 1.25 -0.30 2.27; O -1.36 0.75 2.25; Mo 2.06 1.23 -1.41; O -0.99 -1.87 2.19; Al 0.27 0.97 3.11; Mo -2.60 -1.39 -1.45; Al -2.14 2.14 1.34; O 0.78 2.46 2.24; Mo 2.97 -1.33 -1.31; Al 2.25 2.56 1.31; Mo 1.13 -0.06 -3.59; Mo -3.35 1.26 -1.43; Mo -1.58 -0.05 -3.61; Mo 3.99 0.08 0.61; O -3.33 -0.97 2.08; Al -1.85 -0.73 3.55; O 3.27 1.33 2.15; Mo 1.10 3.77 -1.33; O 1.43 -3.23 2.21; Mo 1.15 -3.87 -1.39; Mo -1.59 3.78 -1.44; Mo -4.31 0.09 0.55; Al 2.67 -0.15 3.46; O 3.57 -1.45 2.12; Mo -1.58 -3.87 -1.39; Mo 0.21 2.51 -3.63; O -0.31 -0.40 4.40; O -1.50 3.69 2.06; Mo -0.69 -2.63 -3.60; O -3.80 1.83 2.12; O 1.68 1.15 4.39; O -0.61 2.16 4.33; Al -1.60 -3.42 3.14; Mo 2.04 -2.62 -3.63; Al -0.01 3.67 3.43; Mo -2.51 2.53 -3.61; O 2.15 -1.71 4.38; Al 2.93 -2.89 3.16; O -0.66 -4.66 2.25; Mo 0.25 -5.20 0.57; Mo 3.85 -0.06 -3.60; Mo 2.91 2.50 -3.61; O -2.91 0.52 4.38; Al -0.84 5.16 1.04; Al -4.37 0.37 3.25; O -2.44 -2.30 4.32; O -0.18 -3.30 4.41; O 0.61 5.10 2.13; Al 0.54 -1.79 5.28; Mo -4.34 -0.06 -3.62; Al 0.81 -4.56 3.48; Al 0.30 0.95 5.74; Mo 0.21 -1.34 -5.83; Mo -0.69 1.23 -5.82; Mo 5.68 -1.34 -1.42; Al -2.18 2.07 5.24; O 4.22 0.25 4.36; O 1.51 4.10 4.36; Mo -0.70 5.08 -3.59; Mo 2.04 1.22 -5.83; O -3.05 3.42 4.33; Mo 0.22 -5.20 -3.61; Al 2.35 2.69 5.24; Mo -2.52 -1.35 -5.84; Mo 2.93 -1.35 -5.82; O 1.14 -0.47 6.56; O -1.05 4.99 4.34; O -1.32 0.86 6.54; Mo -3.42 1.23 -5.83; O -0.87 -2.01 6.56; O -5.17 1.56 4.35; Al -1.53 -3.56 5.77; O 0.96 2.50 6.51; Mo 1.12 3.79 -5.83; Mo 1.13 -3.91 -5.83; Al 3.02 -2.90 5.76; Mo -1.60 3.80 -5.84; Al -4.25 0.31 5.81; Mo -1.60 -3.92 -5.83; O 1.40 -3.03 6.57; Al 5.07 -1.16 5.23; O -3.39 -1.10 6.52; O 3.23 1.48 6.57; O -1.58 3.43 6.55; O 3.70 -1.37 6.57; O -3.58 1.87 6.53; Al -1.89 -0.76 7.58; Al 2.66 -0.13 7.60; Al 0.55 -1.86 7.86; Mo 1.12 -0.06 -8.06; Mo -1.61 -0.07 -8.06; Mo 5.67 -1.35 -5.83; O -0.68 -4.94 6.58; Al -2.15 2.00 7.82; Mo 0.21 2.50 -8.07; Al -0.04 3.76 7.57; O 0.49 5.36 6.56; Mo -0.70 -2.64 -8.06; Al 2.36 2.62 7.82; Mo 2.03 -2.64 -8.06; O -0.43 -0.60 8.71; Mo -2.51 2.51 -8.06; O 1.80 1.11 8.64; Al 0.86 -4.60 7.60; Mo 3.85 -0.06 -8.06; Mo 2.95 2.51 -8.06; O -0.63 2.35 8.70; O -2.70 0.50 8.65; O 2.08 -1.58 8.73; Mo -4.33 -0.06 -8.06; Al 0.20 0.94 9.27; O 0.01 -3.35 8.73; O -2.51 -2.20 8.75; Al 5.13 -1.19 7.86; Mo -0.70 5.09 -8.05; O 1.44 3.92 8.63; Mo 0.21 -5.21 -8.07; O 4.13 0.01 8.79; O -3.10 3.25 8.70; Al -1.62 -3.58 9.30; O -0.82 5.03 8.78; Al 3.00 -2.96 9.28; Al -4.32 0.28 9.27; O -5.17 1.72 8.75; Mo 0.20 -1.33 -10.27; Mo -0.72 1.22 -10.33; Mo 2.05 1.22 -10.32; Mo -2.49 -1.37 -10.30; Mo 2.97 -1.35 -10.28; Mo -3.41 1.24 -10.27; Mo 1.09 3.77 -10.24; Mo 1.11 -3.94 -10.28; Mo -1.61 3.80 -10.31; Mo -1.59 -3.93 -10.34; Mo -1.47 0.01 11.56; Mo 1.31 0.04 11.69; Mo 5.65 -1.34 -10.32; Mo 0.39 2.62 11.64; Mo -0.45 -2.56 11.66; Mo -2.39 2.60 11.58; Mo 4.01 0.01 11.56; Mo 2.20 -2.51 11.77; Mo 3.14 2.63 11.58; Mo -4.17 0.00 11.85; Mo -0.54 5.14 11.52; Mo 0.40 -5.21 11.52"}, "run_times": ["relaxations with the learned potential PET-MAD, which propose the guest's sites, 3 runs (128 to 150 atoms): 63 to 369 s each on 16 vCPUs (AMD EPYC).", "r²SCAN relaxation, 17 runs (128 to 151 atoms): 162 to 867 s each on 8 vCPUs (AMD EPYC, Intel Xeon).", "r²SCAN single point, with a search for lower electronic states, in the DFT code, 10 runs (128 to 151 atoms): 35 to 66 s each on one H200.", "PBEsol stresses of the perfect crystal, for its lattice, in the DFT code (1 atoms): 5 s on 16 vCPUs (AMD EPYC).", "PBEsol single point, with a search for lower electronic states, in the DFT code, 6 runs (128 to 151 atoms): 23 to 39 s each on one H200.", "RPBE stresses of the perfect crystal, for its lattice, in the DFT code (1 atoms): 4 s on 16 vCPUs (AMD EPYC).", "RPBE single point, with a search for lower electronic states, in the DFT code, 6 runs (128 to 151 atoms): 22 to 33 s each on one H200.", "r²SCAN single point, with a search for lower electronic states, in the DFT code, 2 runs (150 to 151 atoms): 1,016 to 1,399 s each on 16 vCPUs (AMD EPYC, Intel Xeon 6975P-C).", "r²SCAN relaxation, 3 runs (150 to 151 atoms): 14 to 23 s each on one H200.", "r²SCAN relaxation, 2 runs (149 to 150 atoms): 288 to 518 s each on 16 vCPUs (AMD EPYC, Intel Xeon).", "r²SCAN relaxation (151 atoms): 20 s on one H100.", "PBEsol single point, with a search for lower electronic states, in the DFT code (151 atoms): 605 s on 16 vCPUs (Intel Xeon 6975P-C).", "RPBE single point, with a search for lower electronic states, in the DFT code (151 atoms): 668 s on 16 vCPUs (Intel Xeon 6975P-C)."]}